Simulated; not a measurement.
{"formula": "SrCa3Al8", "space_group": "R3m", "property": "surface energy and work function", "of": {"face": "(1 0 -1 1)", "terminations": ["Al, with Ca at 0.91 Å, 3 Al at 1.22 Å, Ca at 1.52 Å, Al at 2.43 Å and Ca at 3.34 Å beneath it as cut", "Sr, with 3 Al at 0.30 Å beneath it as cut"]}, "method": {"name": "r²SCAN on a slab", "program": "dft", "known_error": "In our r²SCAN tests, work functions were 0.2 eV too low on average and up to 0.7 (37 faces of 16 crystals), and five elements' mean surface energies within 21% of measurement; compounds' are untested."}, "notes": ["The surface stress is rough: in our test on one face of a metal, it went from 0.8 to 1.9 N/m with the mesh and the thickness.", "The cut breaks 20.4 Ca–Al (3.32 to 3.39 Å), 13.0 Al–Al (2.82 to 2.86 Å), 7.4 Sr–Al (3.34 to 3.37 Å), 3.7 Sr–Ca (3.50 Å) and 1.9 Ca–Ca (3.48 Å) bonds per nm², for the two new faces together.", "The slab's two sides differ, so its energy and stress are their means, and any pair of numbers is in the order of the terminations.", "The slab is bare and stoichiometric. A learned potential (PET-OMat) chose its cut and starting positions, from which r²SCAN relaxed it, with its middle held. A reconstruction may have been missed, and no other thickness was tried."], "structure": {"cell": {"a": 5.697, "c": 27.899}, "sites": [["Sr", "3a", 0, 0, 0], ["Ca", "3a", 0, 0, 0.1255], ["Ca", "3a", 0, 0, 0.5001], ["Ca", "3a", 0, 0, 0.6243], ["Al", "3a", 0, 0, 0.3124], ["Al", "3a", 0, 0, 0.8125], ["Al", "9b", 0.1663, 0.8337, 0.3971], ["Al", "9b", 0.1672, 0.8328, 0.8946]], "relaxed_in": "r²SCAN", "starting_structure": "a calculated one from the Alexandria database", "slab": {"atoms": 36, "thickness_A": 14.6, "surface_cell": {"a": 5.7, "b": 9.86, "gamma": 106.8}}}, "values": {"mean_surface_energy_J_per_m2": 0.92, "work_function_eV": [3.55, 2.89], "mean_tensile_surface_stress_averaged_over_directions_N_per_m": 0.8, "outer_atoms_move_out_from_slab_middle_A": [{"Al": -0.36}, {"Sr": 0.32}]}, "ground_state": {"method": "r²SCAN", "program": "dft", "energy_above_hull_meV_per_atom": 11, "magnetic_order": "none"}, "notes_on_the_results": {"notes": ["Another cut of this face gives 0.91 J/m², as the mean of its two sides."]}, "run_times": {"this_property": ["The learned potential PET-OMat, first guess at the structure, which DFT may not use (12 atoms): 10 s on 4 vCPUs (AMD EPYC).", "The learned potential PET-OMat, screening and relaxations of candidate slabs, 3 runs (at most 112 atoms): from 88 s (1 face) to 4.8 min (12 faces) on 16 vCPUs (AMD EPYC), summing to 8.1 min.", "r²SCAN relaxation in a fixed cell, 6 runs (cell with vacuum): from 21 s (24 atoms, 49 k-points, 4 steps) to 1.7 min (36 atoms, 28 k-points, 4 steps) on 16 vCPUs (Intel Xeon), summing to 6.7 min.", "r²SCAN single point, 10 runs: from 18 s (24 atoms, 100 k-points, cell with vacuum) to 2.5 min (48 atoms, 60 k-points, cell with vacuum) on 16 vCPUs (Intel Xeon), summing to 14 min.", "Together these used 7.6 vCPU-hours.", "These runs were for 6 cuts of its faces together."]}}